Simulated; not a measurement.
{"property": "adsorption energy", "adsorbate": "GaEt3", "adsorbate_name": "triethylgallium", "adsorbate_formula": "C6H15Ga", "surface": "bare NiAl(110)", "series": ["Adsorption of compounds of Ga on bare NiAl(110), changing the ligands", "Adsorption of GaEt3 on bare silicides and aluminides, changing the compound"], "definition": "The energy of the slab with one adsorbate, less those of the relaxed clean slab and the free adsorbate, so that a negative one means binding. It has no zero-point, thermal or spin–orbit term.", "method": "Plane-wave PAW DFT, with a dipole correction and Gaussian smearing of 0.2 eV, extrapolated to none. r²SCAN+rVV10 relaxed the slabs at a cutoff of 570 eV with a shifted 2×2 mesh, and their energies are single points with a Γ-centred 3×3 mesh. rev-vdW-DF2 and vdW-DF2 each relaxed the lowest structure and its references again, with no search of its own (so a looser form may be lower in it) and with the slab scaled to its own lattice, at 510 eV (570 for vdW-DF2). The free adsorbate is in a box, at Γ with 0.01 eV of smearing, relaxed from a conformer that the learned potential OrbMol chose. The DFT code's cutoffs are the middle of a smooth edge, and its single points have its search for lower electronic states. The slab's runs have no spin.", "slab": "The slab was cut from the bulk crystal, with 4 atomic layers. The lowest 2 are held at the bulk's places. Its cell has 32 Ni and 32 Al, and one adsorbate on one side, which is 1.08 per nm².", "search": "The learned potential PET-MAD with D3 and another learned potential proposed poses from 240 starts and 48 further moves. DFT took a few steps in 22 trials, and went on to relax 14. The search was for the whole molecule, and didn't look for its reactions, whose products may lie much lower. Whichever whole structure was lowest was relaxed further, with a tolerance of 0.005 eV/Å, and 2 that then reacted were dropped, with any similar ones. Starts were put in contact, so a barrier may lie between the gas and a structure here.", "known_errors": "Against 21 measured energies of atoms, CH₃, CO and NO on late transition metals, most at a higher coverage than ours, r²SCAN+rVV10 failed our check. It missed them by 0.55 eV on average (23% of their mean), always binding too strongly, and changes between like cases by 0.14 eV (38%). The other methods' errors in the energies were 20% in rev-vdW-DF2, 8% in vdW-DF2 and 8% in RPBE. For CO and NO alone r²SCAN+rVV10's error was 51%, and it put CO on another site on 4 of 5 metals where it is measured on top. None of those adsorbates had Ga. Against the RPA on its own structures, on Cu, Ru, Mo and TiN, r²SCAN+rVV10 bound molecules more strongly by 0.42 eV on average (44%, in 38 cases), and atoms and radicals by 0.45 eV (12%, in 17). rev-vdW-DF2 did so by 21% and 13%. In 70 random cases, two searches that were at least as thorough as this one differed by over 0.05 eV in five (by up to 1.2 eV, or about 50%), and in a sixth only one of them found a minimum with the molecule whole. So a lower structure is missed in a few per cent or more. In 25 cases, 1.3 to 2 times the area moved the energy by 0.02 eV on average (1%), and 0.19 at most. On ten metallic faces two more held layers moved CO's and O's energies by 0.06 eV on average (2%), and by 0.13 at most.", "outcome": "Each start reacted when DFT relaxed it, or ended in or near a structure that reacted when it was relaxed further, so there is no value for the whole adsorbate. The rest is for the lowest product of those starts or of the same at other sites, which needn't be the lowest that there is.", "energy_of_that_product_eV": {"r²SCAN+rVV10": -1.58, "rev-vdW-DF2": -1.38, "vdW-DF2": -0.88}, "agreement": "The 3 functionals agree on the sign. They span 0.70 eV, or 44% of r²SCAN+rVV10's value.", "in_r²SCAN+rVV10": {"geometry": {"about": "A bond here is a distance within 0.4 Å of the sum of two covalent radii, or 0.3 Å with H.", "binding": "It is split into C4H10Ga (bonded to the surface's Al and Ni) and C2H5 (bonded to the surface's Al and Ni). Within the adsorbate 1 Ga–C bond opened.", "bonds_to_the_surface": {"adsorbate Ga (which had bonds to 3 C) to surface Ni": {"ang": [2.51, 2.51], "bond_index_ICOBI": [0.27, 0.27]}, "adsorbate C (which had bonds to 1 C, 2 H and 1 Ga) to surface Al": {"ang": [2.13], "bond_index_ICOBI": [0.6]}, "adsorbate C (which had bonds to 1 C, 2 H and 1 Ga) to surface Ni": {"ang": [2.35, 2.36], "bond_index_ICOBI": [0.11, 0.11]}, "adsorbate Ga (which had bonds to 3 C) to surface Al": {"ang": [2.83], "bond_index_ICOBI": [0.31]}}, "height_of_its_lowest_C_over_the_outermost_Al_and_Ni_ang": 1.74, "its_most_changed_bonds_free_and_adsorbed_ang": {"Ga–C": [[1.971, 2.017], [1.971, 2.011]], "C–C": [[1.528, 1.548], [1.528, 1.526], [1.528, 1.526]], "C–H": [[1.097, 1.114], [1.096, 1.111], [1.092, 1.095], [1.097, 1.094]]}, "largest_move_in_the_slab_but_for_H_ang": {"Ni": 0.1}, "shortest_distance_to_its_periodic_images_ang": 3.13}, "rVV10's_term_within_the_whole_eV": -0.66, "bader_charges_e": {"net_on_the_adsorbate's_atoms": -0.7, "at_its_closest_bonds_before_and_after": {"adsorbate C (which had bonds to 1 C, 2 H and 1 Ga)": [-0.36, -0.67], "surface Ni": [-1.81, -1.83], "adsorbate Ga (which had bonds to 3 C)": [1.26, 0.76], "surface Al": [1.51, 1.9]}}, "dipole_of_the_free_adsorbate_debye": 0.01, "work_function_clean_and_covered_eV": [4.87, 4.14], "d_band_centre_of_the_clean_site_from_the_fermi_level_eV": {"Ni": -1.65}, "other_relaxed_structures": [{"binding": "It is split into C4H10Ga (bonded to the surface's Ni) and C2H5 (bonded to the surface's Al and Ni). Within the adsorbate 1 Ga–C bond opened.", "energy_from_the_same_zero_eV": -1.57}], "structure": {"about": "In Å, from the slab's nearest atom, with z along the outward normal.", "cell_ang": [[11.43, 0.0, 0.0], [-5.715, 8.082, 0.0], [0.0, 0.0, 27.0]], "adsorbate": ["Ga 4.29 -0.03 2.03", "C -1.40 1.80 2.86", "C -1.41 0.73 1.74", "H -0.55 2.47 2.77", "H -2.30 2.42 2.83", "H -1.35 1.31 3.84", "H -2.27 0.06 1.93", "H -0.53 0.07 1.92", "C 2.58 1.54 3.80", "C 4.00 1.54 3.25", "H 2.31 0.58 4.25", "H 2.44 2.31 4.56", "H 1.85 1.74 3.01", "H 4.23 2.51 2.80", "H 4.73 1.39 4.06", "C 5.96 -1.66 3.81", "C 4.55 -1.63 3.23", "H 6.71 -1.88 3.04", "H 6.24 -0.70 4.26", "H 6.07 -2.43 4.58", "H 3.81 -1.48 4.02", "H 4.32 -2.59 2.76"], "nearest_atoms_of_the_slab": ["Ni 0.00 0.00 0.00", "Ni -2.83 0.00 -0.01", "Al -1.42 2.08 0.09", "Ni 2.93 0.00 -0.07", "Ni 5.67 0.01 -0.07", "Al 4.30 -2.07 0.07", "Al 4.30 2.07 0.07", "Al 7.15 -2.01 0.09", "Al 1.48 2.03 0.05", "Al -1.41 -2.09 0.02", "Ni 0.04 4.04 -0.12", "Al -4.32 2.03 0.07", "Al 1.46 -2.01 0.10", "Ni -2.87 4.04 -0.12", "Ni 2.85 4.05 -0.11", "Ni 5.75 4.05 -0.11", "Al -1.41 0.00 -1.99"]}}, "as_the_other_functionals_relaxed_it": {"rev-vdW-DF2": {"lattice_longer_by_percent": 0.8, "binding": "It is split into C4H10Ga (bonded to the surface's Al and Ni) and C2H5 (bonded to the surface's Al). Within the adsorbate 1 Ga–C bond opened.", "bond_from_its_C_to_Al_ang": 2.05}, "vdW-DF2": {"lattice_longer_by_percent": 2.8, "binding": "It is split into C4H10Ga (bonded to the surface's Ni) and C2H5 (bonded to the surface's Al). Within the adsorbate 1 Ga–C bond opened.", "bond_from_its_C_to_Al_ang": 2.05}}, "orbital_levels_from_the_vacuum_eV": {"about": "An empty level within 1.2 eV of the vacuum is left out.", "r²SCAN+rVV10": {"free_adsorbate": {"highest_filled": -5.84}}}, "runs_below": "They are those on the slab with its adsorbate, and any that ran out of memory. The references' had like inputs, and are left out with their warnings. The first steps were stopped after six on purpose, which the DFT code can call a failure.", "run_times": ["relaxations with a learned potential, and not DFT (86 atoms): 45 s on one shared H100.", "search for poses with the learned potential PET-MAD-S 1.6.0 and D3 (86 atoms): 890 s on 16 vCPUs (AMD EPYC).", "r²SCAN+rVV10 first steps from several poses in the DFT code, 6 runs (86 atoms): 347 to 1,161 s each on 8 vCPUs (AMD EPYC, Intel Xeon).", "r²SCAN+rVV10 relaxation, 16 runs (86 atoms): 144 to 1,893 s each on 8 vCPUs (AMD EPYC, Intel Xeon).", "r²SCAN+rVV10 single point, 6 runs (86 atoms): 225 to 462 s each on 8 vCPUs (AMD EPYC, Intel Xeon).", "rev-vdW-DF2 relaxation (86 atoms): 407 s on 8 vCPUs (AMD EPYC).", "rev-vdW-DF2 single point (86 atoms): 158 s on 8 vCPUs (Intel Xeon).", "vdW-DF2 relaxation (86 atoms): 909 s on 8 vCPUs (AMD EPYC).", "vdW-DF2 single point (86 atoms): 76 s on 8 vCPUs (AMD EPYC)."]}